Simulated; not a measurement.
{"formula": "Pd6PtCu5", "space_group": "Cmmm", "property": "electric field gradients and quadrupole couplings", "method": {"name": "r²SCAN", "program": "our DFT code", "known_error": "These runs use's own PAW data, which differ from the ground state's."}, "notes": ["The gradients are for atoms at rest. Vzz is the tensor's principal value of largest size. A coupling is the size of eQVzz/h, for the isotope's tabulated quadrupole moment Q (Stone, IAEA, INDC(NDS)-0833, 2021). A site's number counts its element's sites in the structure's order.", "Spin–orbit coupling is left out, which can move the gradients at and beside Pt. In our tests it moved some heavy elements' by next to nothing, and Bi's in Bi₂Se₃ by over half.", "We haven't compared a gradient at Pt with measurement, so the known error doesn't cover it."], "values": {"sites": {"Pd1": {"Vzz_1e21_V_per_m2": -0.55, "asymmetry": 0.72, "isotope": "105Pd", "quadrupole_coupling_size_MHz": 8.74, "highest_NQR_line_MHz": 2.42}, "Pd2": {"Vzz_1e21_V_per_m2": -1.04, "asymmetry": 0.58, "isotope": "105Pd", "quadrupole_coupling_size_MHz": 16.6, "highest_NQR_line_MHz": 4.72}, "Pt": {"Vzz_1e21_V_per_m2": 5.5, "asymmetry": 0.45, "Vzz_axis": "along a"}, "Cu1": {"Vzz_1e21_V_per_m2": 1.17, "asymmetry": 0.7, "isotope": "63Cu", "quadrupole_coupling_size_MHz": 6.22, "highest_NQR_line_MHz": 3.35}, "Cu2": {"Vzz_1e21_V_per_m2": -0.69, "asymmetry": 0.37, "isotope": "63Cu", "quadrupole_coupling_size_MHz": 3.65, "highest_NQR_line_MHz": 1.87}, "Cu3": {"Vzz_1e21_V_per_m2": -0.98, "asymmetry": 0.67, "isotope": "63Cu", "quadrupole_coupling_size_MHz": 5.21, "highest_NQR_line_MHz": 2.8}}}, "structure": {"cell": {"a": 3.851, "b": 11.628, "c": 7.295}, "sites": [["Pd", "4k", 0, 0, 0.2598], ["Pd", "8n", 0, 0.3316, 0.2562], ["Pt", "2b", 0.5, 0, 0], ["Cu", "2c", 0.5, 0, 0.5], ["Cu", "4i", 0, 0.1665, 0], ["Cu", "4j", 0, 0.1671, 0.5]], "relaxed_in": "r²SCAN", "starting_structure": "a calculated one from the Alexandria database"}, "ground_state": {"method": "r²SCAN", "program": "our DFT code", "energy_above_hull_meV_per_atom": 22, "magnetic_order": "none"}, "notes_on_the_results": {"notes": ["By Löwdin's projections in our DFT code, Pt's d orbitals hold 9.08 electrons, and dxy + dx²−y² − (dxz + dyz)/2 − dz² is +0.01, with z along the axis of Vzz. These counts move charge from anions to cations, so they compare only between sites with like neighbours, and to about 0.03 electron. A positive imbalance makes Vzz more positive, but uneven p orbitals, which aren't counted, often outweigh it.", "The gradient at Pd1, Pd2 and Pt is what is left of large parts that cancel. In our repeats of gradients over 0.3 × 10²¹ V/m² that passed our other checks, our DFT code's and VASP's sizes differed by over a quarter at 3 of 36 sites of Pd.", "At Pd1, Pd2, Cu1, Cu2 and Cu3, a coarser mesh of k-points may change the gradient by up to a quarter, or by 0.04 × 10²¹ V/m² where it is small."]}, "run_times": {"this_property": ["Our DFT code, r²SCAN single point with electric field gradients (12 atoms, 1,152 k-points): 4.1 min on 4 vCPUs (Intel Xeon).", "Our DFT code, r²SCAN single point with electric field gradients on a coarser k-mesh as a check (12 atoms, 540 k-points): 50 s on 4 vCPUs (Intel Xeon).", "Our DFT code, r²SCAN single point (12 atoms, 540 k-points): 2.3 min on 4 vCPUs (Intel Xeon).", "Together these used 29 vCPU-minutes."]}}